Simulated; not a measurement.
{"formula": "MgSc2Br6", "space_group": "C2/m", "property": "magnetic ground state among collinear orders", "method": {"name": "r²SCAN+rVV10", "program": "dft", "known_error": "On insulators without a U in our tests, it told rightly whether a magnet has a net moment or is an antiferromagnet in 124 of 135, missed measured ordered moments by 0.4 μB on average, and gave an order to 9 of 22 that really have none. Its competing phases and elements may have used any of our builds. Put on one zero, their energies agreed within 0.13 meV per atom in nine of ten, but about one magnetic run in fifty ended in another state."}, "notes": ["The moments are spins alone, and a site's is that within a sphere whose radius is about 0.4 of its atom's shortest bond.", "Without a U, the gap in r²SCAN+rVV10 of a compound with moments on an open d shell can be several times too narrow."], "caution": "Some of these results are doubtful; see the notes after them.", "structure": {"cell": {"a": 14.5, "b": 3.752, "c": 9.26, "beta": 108.41}, "sites": [["Mg", "2a", 0, 0, 0], ["Sc", "4i", 0.317, 0, 0.639], ["Br", "4i", 0.0367, 0, 0.3028], ["Br", "4i", 0.3172, 0, 0.3462], ["Br", "4i", 0.3654, 0, 0.9616]], "relaxed_in": "r²SCAN+rVV10", "starting_structure": "a calculated one from the Alexandria database"}, "values": {"magnetic_order": "antiferromagnetic", "kind_of_order_is_decided_in_this_method": false, "net_moment_μB_per_formula_unit": 0.0, "site_moments_μB": {"Sc": [0.59, -0.59]}, "list_of_orders": [{"order": "the ground state's order (spins opposed in none of the Sc–Sc pairs at 3.28 Å, none at 6.59 Å and all at 7.10 Å)", "energy_meV_per_magnetic_atom": -0.5}, {"order": "spins opposed in none of the Sc–Sc pairs at 3.28 Å, all at 6.59 Å and all at 7.10 Å", "energy_meV_per_magnetic_atom": -0.3}, {"order": "parallel spins", "energy_meV_per_magnetic_atom": 0}, {"order": "spins opposed in none of the Sc–Sc pairs at 3.28 Å, all at 6.59 Å and none at 7.10 Å", "energy_meV_per_magnetic_atom": 0.4}]}, "ground_state": {"method": "r²SCAN+rVV10", "program": "dft", "energy_above_hull_meV_per_atom": 9}, "notes_on_the_results": {"notes": ["By their coarse meshes of k-points, the list's energies can be several meV off.", "The magnetic order is undecided, since the lowest states are too close to rank with confidence. One of them has a net moment of 2.0 μB per formula unit, and the values are for another. Spins are parallel out to 6.59 Å, and opposed in all of the Sc–Sc pairs at 7.10 Å and in none at 7.49 Å. The spins form (001) layers 2.4 to 6.3 Å apart, two up and two down.", "This is the lowest state found from 19 collinear starts. The list's distances and energies, per Sc, are from rougher runs with fewer k-points, on the structure relaxed from parallel spins. With the full k-points, and relaxed only where that promised a gain, this state lies 0.5 meV per Sc below parallel spins. Relaxing this order promised next to no gain, so its structure is the one to which the parallel start relaxed. In the rougher runs, an opposed order at −0.3 meV per Sc has a gap in r²SCAN+rVV10 that is 0.10 eV wider than parallel spins'. The list leaves out further states, from +21 up."]}}